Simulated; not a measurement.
{"formula": "RhZn5", "space_group": "P-62m", "property": "Bader charges", "method": {"name": "r²SCAN, with Bader's analysis of the density", "program": "our DFT code", "known_error": "In our tests on over 100 crystals, our DFT code's and VASP's mean charges of an element differed by 0.01 e in the median, and by about 0.3 e at most, in perchlorates, where our DFT code's match a calculation with all the electrons."}, "notes": ["Sites are numbered by element in the order of the structure's list, and are given only where an element's atoms differ by 0.05 e or more.", "A Bader charge is not an oxidation state: in a salt it's usually smaller, and in an alloy it also counts how the atoms share the space.", "Our own script averages the atoms' charges, and gives any maximum of the density on a bond between two like atoms of a non-metal or metalloid to those atoms.", "Electrons between the atoms, as in an electride, count as an atom's unless the density has a maximum there."], "structure": {"cell": {"a": 4.717, "c": 4.247}, "sites": [["Rh", "1a", 0, 0, 0], ["Zn", "2c", "1/3", "2/3", 0], ["Zn", "3g", 0.3313, 0, 0.5]], "relaxed_in": "r²SCAN", "starting_structure": "a calculated one from the Alexandria database"}, "values": {"mean_charges_e": {"Rh": -0.79, "Zn": 0.16}, "charges_of_unlike_sites_e": {"Zn1": 0.19, "Zn2": 0.13}, "mean_basin_volumes_Å3": {"Rh": 17.9, "Zn": 12.8}}, "ground_state": {"method": "r²SCAN", "program": "our DFT code", "energy_above_hull_meV_per_atom": 60, "magnetic_order": "none"}, "notes_on_the_results": {"notes": ["The remaining notes are on the crystal's structure and ground state.", "Another structure of this formula, one from Alexandria in space group Immm, lies 30 meV per atom below the crystal."]}, "run_times": {"this_property": ["Our DFT code, r²SCAN single point with Bader charges (6 atoms, 1,452 k-points): 29 s on 4 vCPUs (Intel Xeon)."]}}